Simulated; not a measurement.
{"formula": "Mg5CrSe6", "space_group": "C2/m", "property": "altermagnetism and spin splitting", "method": {"name": "r²SCAN", "program": "dft", "known_error": "Its classing of a given order agreed with a second analysis for all 137 antiferromagnets in our tests, so it is as sure as the calculated order and structure."}, "notes": ["These values belong to the calculated collinear order, which may well not be the real one, and another order would have others.", "In the calculated order, spins are opposed in half of the Cr–Cr pairs at 6.65 Å and in all at 6.70 Å. The real crystal's pattern can be another.", "The remaining notes are on the crystal's structure and ground state.", "r²SCAN can choose the wrong magnetic order, or give one to a crystal that really has none.", "r²SCAN puts the magnetic metals Cr, Fe and Co too low in energy beside many of their compounds, so this crystal's energy above the hull may be too high."], "caution": "The crystal's structure or ground state is in some doubt; see the notes after the results.", "values": {"is_altermagnet": false, "largest_spin_moment_within_a_sphere_μB": 3.56}, "structure": {"cell": {"a": 6.655, "b": 11.627, "c": 6.652, "beta": 108.62}, "sites": [["Mg", "2a", 0, 0, 0], ["Mg", "4g", 0, 0.3332, 0], ["Mg", "4h", 0, 0.1682, 0.5], ["Cr", "2d", 0, 0.5, 0.5], ["Se", "4i", 0.2593, 0, 0.741], ["Se", "8j", 0.2543, 0.3341, 0.7522]], "relaxed_in": "r²SCAN", "starting_structure": "a calculated one from the Alexandria database"}, "ground_state": {"method": "r²SCAN", "program": "dft", "energy_above_hull_meV_per_atom": 45, "magnetic_order": "antiferromagnetic"}, "notes_on_the_results": {"notes": ["It isn't an altermagnet, since a translation takes one spin's atoms to the other's, which makes the two spins' bands the same at every k-point. None of the orders that were searched is one.", "The remaining notes are on the crystal's structure and ground state.", "Without a U, the gap in r²SCAN of a compound with moments on an open d shell can be several times too narrow."]}}